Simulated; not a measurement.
{"formula": "TaRh4Pt2", "space_group": "P1", "property": "relaxed structure and formation energy", "method": {"name": "r²SCAN", "program": "dft", "known_error": "On alloys and other crystals with few anions or none in our tests, it missed measured formation enthalpies by 0.05 eV per atom and volumes by 1.5% on average. Its competing phases and elements may have used any of our builds. Put on one zero, their energies agreed within 0.13 meV per atom in nine of ten, but about one magnetic run in fifty ended in another state."}, "notes": ["A learned potential took the relaxation's first steps, and DFT finished it. No distortion of lower symmetry was looked for, except any that an order of spins or orbitals brings, so the crystal may be unstable against one.", "The values with spin–orbit coupling rest on a further run, with no atom moved. All the others leave it out.", "The hull is built from a list of measured and predicted phases of these elements, in the same method. Most of those were relaxed by a learned potential and then loosely by DFT, which in a few left the potential's cell as it was.", "In our tests the cohesive energies of 22 transition metals missed by 0.4 eV per atom on average, and a compound carries its elements' errors in proportion.", "The states at the Fermi level are averaged over about 0.1 eV.", "A label such as Ta1 counts that element's sites, in the structure's order.", "The formation energy is relative to bcc Ta, fcc Rh and fcc Pt.", "Our list of phases has no other structure of this formula, so none was compared."], "values": {"formation_energy_eV_per_atom": -0.408, "energy_above_hull_meV_per_atom": 34, "cohesive_energy_eV_per_atom": 6.28, "band_gap_eV": 0.0, "states_at_fermi_level_per_eV_per_atom": 0.86, "unenhanced_sommerfeld_coefficient_mJ_per_K2_per_mol_of_atoms": 2.03, "density_g_per_cm3": 15.94, "volume_Å3_per_atom": 14.63, "magnetic_order": "none", "formation_energy_with_spin_orbit_eV_per_atom": -0.407, "band_gap_with_spin_orbit_eV": 0.0, "states_at_fermi_level_with_spin_orbit_per_eV_per_atom": 0.88, "dimensions_of_bonding": 3, "is_polar": true, "nearest_neighbours_Å": {"Ta–Rh": 2.66, "Rh–Pt": 2.67, "Rh–Rh": 2.67}, "neighbours": {"Ta1": "7 Rh at 2.69 to 2.77 Å and 5 Pt at 2.73 to 2.78 Å [cuboctahedron]", "Ta2": "8 Rh at 2.66 to 2.77 Å and 4 Pt (2 at 2.72, 1 at 2.77 and 1 at 2.79 Å) [cuboctahedron]", "Rh1 and Rh7": "5 Rh at 2.68 to 2.81 Å, 5 Pt at 2.70 to 2.84 Å and 2 Ta at 2.69 to 2.77 Å [cuboctahedron]", "Rh2": "7 Rh at 2.67 to 2.77 Å, 2 Ta at 2.71 and 2.72 Å and 3 Pt (1 at 2.81 and 2 at 2.82 Å) [cuboctahedron]", "Rh3": "7 Rh at 2.67 to 2.82 Å, 3 Pt (1 at 2.68, 1 at 2.73 and 1 at 2.75 Å) and 2 Ta at 2.71 Å [cuboctahedron]", "Rh4": "5 Pt at 2.67 to 2.77 Å, 5 Rh at 2.74 to 2.83 Å and 2 Ta at 2.74 Å [cuboctahedron]", "Rh5": "1 Ta at 2.66 Å, 8 Rh at 2.69 to 2.76 Å and 3 Pt (1 at 2.72, 1 at 2.83 and 1 at 2.85 Å) [cuboctahedron]", "Rh6": "7 Rh at 2.67 to 2.83 Å, 4 Pt at 2.69 to 2.76 Å and 1 Ta at 2.70 Å [cuboctahedron]", "Rh8": "6 Rh at 2.68 to 2.81 Å, 3 Pt (2 at 2.72 and 1 at 2.75 Å) and 3 Ta (1 at 2.73 and 2 at 2.74 Å) [cuboctahedron]", "Pt1 and Pt3": "8 Rh at 2.67 to 2.84 Å, 2 Ta at 2.72 to 2.79 Å and 2 Pt at 2.73 to 2.81 Å [cuboctahedron]", "Pt2": "6 Rh at 2.68 to 2.83 Å, 3 Pt (1 at 2.73, 1 at 2.75 and 1 at 2.82 Å) and 3 Ta (1 at 2.73, 1 at 2.75 and 1 at 2.77 Å) [cuboctahedron]", "Pt4": "9 Rh at 2.70 to 2.85 Å, 2 Ta at 2.72 and 2.78 Å and 1 Pt at 2.82 Å [cuboctahedron]"}, "shortest_distances_of_other_pairs_Å": {"Ta–Ta": 3.89}, "lowest_mixture_of_other_formulas": [{"formula": "TaRh2Pt", "space_group": "P4/mmm", "share_of_atoms": 0.457, "formation_energy_eV_per_atom": -0.722, "structure_is_from": "OQMD"}, {"formula": "Rh", "share_of_atoms": 0.286}, {"formula": "TaRh2Pt6", "space_group": "P4_2/mnm", "share_of_atoms": 0.257, "formation_energy_eV_per_atom": -0.434, "structure_is_from": "Alexandria"}], "energy_above_that_mixture_meV_per_atom": 34}, "structure": {"cell": {"a": 5.481, "b": 6.134, "c": 7.273, "alpha": 65.07, "beta": 67.85, "gamma": 77.12}, "sites": [["Ta", "1a", 0, 0, 0], ["Ta", "1a", 0.3587, 0.7095, 0.4334], ["Rh", "1a", 0.066, 0.1408, 0.2931], ["Rh", "1a", 0.1357, 0.2909, 0.578], ["Rh", "1a", 0.2188, 0.4214, 0.8548], ["Rh", "1a", 0.4289, 0.866, 0.7102], ["Rh", "1a", 0.6424, 0.296, 0.5633], ["Rh", "1a", 0.7164, 0.4198, 0.8618], ["Rh", "1a", 0.7856, 0.5826, 0.1403], ["Rh", "1a", 0.8637, 0.7104, 0.423], ["Pt", "1a", 0.2882, 0.5737, 0.1363], ["Pt", "1a", 0.494, 0.005, 0.0047], ["Pt", "1a", 0.5733, 0.1337, 0.2926], ["Pt", "1a", 0.9291, 0.8452, 0.7162]], "relaxed_in": "r²SCAN", "before_relaxation": {"source": "a calculated one from the Alexandria database", "space_group": "P1", "cell": {"a": 5.54, "b": 6.182, "c": 7.335, "alpha": 65.09, "beta": 67.82, "gamma": 77.07}, "sites": [["Ta", "1a", 0, 0, 0], ["Ta", "1a", 0.3574, 0.7121, 0.4328], ["Rh", "1a", 0.0662, 0.1419, 0.2921], ["Rh", "1a", 0.1352, 0.2907, 0.5785], ["Rh", "1a", 0.2191, 0.4238, 0.8538], ["Rh", "1a", 0.4287, 0.866, 0.7103], ["Rh", "1a", 0.6416, 0.2966, 0.5633], ["Rh", "1a", 0.7169, 0.4213, 0.8615], ["Rh", "1a", 0.7849, 0.5835, 0.1402], ["Rh", "1a", 0.8634, 0.7119, 0.4231], ["Pt", "1a", 0.2876, 0.575, 0.1372], ["Pt", "1a", 0.4936, 0.0055, 0.0046], ["Pt", "1a", 0.5738, 0.1347, 0.2915], ["Pt", "1a", 0.9292, 0.8478, 0.7159]]}}, "notes_on_the_results": {"notes": ["No lower state came from starting with parallel or opposed spins."]}, "run_times": {"relaxation_and_ground_state": ["The learned potential PET-MAD, first guess at the structure, which DFT may not use (14 atoms): 11 s on 4 vCPUs (AMD EPYC).", "r²SCAN single point (14 atoms, 48 k-points, spin-polarised): 37 s on 4 vCPUs (Intel Xeon).", "r²SCAN single point, 22 runs (14 atoms): from 15 s (175 k-points, light settings) to 73 s (432 k-points) on 16 vCPUs, summing to 14 min.", "r²SCAN relaxation (14 atoms, 200 k-points, 7 steps): 41 s on 16 vCPUs (Intel Xeon).", "r²SCAN single point with band energies (14 atoms, 245 k-points, bands at 562 k-points): 92 s on 16 vCPUs (Intel Xeon).", "r²SCAN single point with density of states (14 atoms, 96 k-points, 768-point k-mesh for the density of states): 41 s on 16 vCPUs (Intel Xeon).", "r²SCAN+SOC single point with density of states (14 atoms, 96 k-points, 768-point k-mesh for the density of states): 2.5 min on 16 vCPUs (Intel Xeon).", "Together these used 5.1 vCPU-hours."]}}